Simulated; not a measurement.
{"formula": "YZrIn2", "space_group": "Pmmm", "property": "relaxed structure and formation energy", "method": {"name": "r²SCAN", "program": "dft", "known_error": "On alloys and other crystals with few anions or none in our tests, it missed measured formation enthalpies by 0.05 eV per atom and volumes by 1.5% on average. Its competing phases and elements may have used any of our builds. Put on one zero, their energies agreed within 0.13 meV per atom in nine of ten, but about one magnetic run in fifty ended in another state."}, "notes": ["A learned potential took the relaxation's first steps, and DFT finished it. No distortion of lower symmetry was looked for, except any that an order of spins or orbitals brings, so the crystal may be unstable against one.", "The hull is built from a list of measured and predicted phases of these elements, in the same method. Most of those were relaxed by a learned potential and then loosely by DFT, which in a few left the potential's cell as it was.", "In our tests the cohesive energies of 22 transition metals missed by 0.4 eV per atom on average, and a compound carries its elements' errors in proportion.", "The states at the Fermi level are averaged over about 0.1 eV.", "The formation energy is relative to hcp Y (ferromagnetic in r²SCAN, unlike the real metal; the moments lower that metal by about 40 meV per Y atom), ω-Zr (lower in r²SCAN than its usual form) and tetragonal In.", "Our list of phases has no other structure of this formula, so none was compared.", "r²SCAN can give a metal moments that are too large, or that the real one lacks, and can choose the wrong order."], "caution": "Some of these results are doubtful; see the notes after them.", "values": {"formation_energy_eV_per_atom": -0.485, "energy_above_hull_meV_per_atom": 43, "cohesive_energy_eV_per_atom": 4.14, "band_gap_eV": 0.0, "states_at_fermi_level_per_eV_per_atom": 0.53, "unenhanced_sommerfeld_coefficient_mJ_per_K2_per_mol_of_atoms": 1.26, "density_g_per_cm3": 7.08, "volume_Å3_per_atom": 24.04, "magnetic_order": "antiferromagnetic", "kind_of_order_is_decided_in_this_method": false, "net_moment_μB_per_formula_unit": 0.0, "dimensions_of_bonding": 3, "is_polar": false, "nearest_neighbours_Å": {"In–In": 3.11, "Zr–In": 3.15, "Y–Y": 3.27}, "neighbours": {"Y": "2 Y at 3.27 Å, 8 In at 3.27 Å and 2 Zr at 3.33 Å [cuboctahedron]", "Zr": "8 In at 3.15 Å, 2 Zr at 3.27 Å and 2 Y at 3.33 Å [cuboctahedron]", "In": "4 In (1 at 3.11, 2 at 3.27 and 1 at 3.56 Å), 4 Zr at 3.15 Å and 4 Y at 3.27 Å [cuboctahedron]"}, "lowest_mixture_of_other_formulas": [{"formula": "YIn", "space_group": "Cmcm", "share_of_atoms": 0.5, "formation_energy_eV_per_atom": -0.621, "structure_is_by_analogy": true}, {"formula": "ZrIn", "space_group": "P4/mmm", "share_of_atoms": 0.5, "formation_energy_eV_per_atom": -0.434, "structure_is_from": "the Materials Project"}], "energy_above_that_mixture_meV_per_atom": 43}, "structure": {"cell": {"a": 3.265, "b": 4.415, "c": 6.668}, "sites": [["Y", "1a", 0, 0, 0], ["Zr", "1c", 0, 0, 0.5], ["In", "2t", 0.5, 0.5, 0.2671]], "relaxed_in": "r²SCAN", "before_relaxation": {"source": "a calculated one from the Alexandria database", "space_group": "Pmmm", "cell": {"a": 3.267, "b": 4.39, "c": 6.739}, "sites": [["Y", "1a", 0, 0, 0], ["Zr", "1c", 0, 0, 0.5], ["In", "2t", 0.5, 0.5, 0.2653]]}}, "notes_on_the_results": {"notes": ["The YIn in the mixture lies 17 meV per atom below a measured form, which is in space group Pm-3m (COD 1539397).", "The magnetic order is undecided, since the lowest states are too close to rank with confidence."]}, "run_times": {"relaxation_and_ground_state": ["The learned potential PET-MAD, first guess at the structure, which DFT may not use (4 atoms): 9 s on 4 vCPUs (AMD EPYC).", "r²SCAN single point, 18 runs: from 12 s (4 atoms, 480 k-points, light settings) to 51 s (8 atoms, 240 k-points, spin-polarised, light settings) on 4 vCPUs, summing to 7.5 min.", "r²SCAN single point, 2 runs (spin-polarised): 13 s (16 atoms, 120 k-points, light settings) and 19 s (8 atoms, 1,152 k-points) on 16 vCPUs (AMD EPYC).", "r²SCAN relaxation, 7 runs (spin-polarised): from 11 s (4 atoms, 384 k-points, 5 steps) to 54 s (8 atoms, 1,152 k-points, 5 steps) on 16 vCPUs (AMD EPYC), summing to 3.2 min.", "r²SCAN single point with band energies (8 atoms, 1,152 k-points, bands at 222 k-points, spin-polarised): 25 s on 16 vCPUs (AMD EPYC).", "Together these used 97 vCPU-minutes."]}}